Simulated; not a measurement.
{"formula": "Ba4CaSn3O12", "space_group": "Im-3m", "property": "magnetic moments under pressure", "method": {"name": "r²SCAN, from cells of slightly less and more volume with the shape and atoms relaxed, at 0 K", "program": "dft", "known_error": "In our tests of r²SCAN on three strongly magnetic metals, the net moment's fall with pressure was within 12% of the measured one in two of them, but three times too small in YFe₂, and in 29 crystals whose d ln m/d ln V was 1 or more, another meta-GGA found no magnetic order in half, and typically differed by a factor of two in the rest."}, "notes": ["The values leave out spin–orbit coupling.", "The remaining notes are on the crystal's structure and ground state.", "r²SCAN can give a metal moments that are too large, or that the real one lacks, and can choose the wrong order."], "caution": "The crystal's structure or ground state is in some doubt; see the notes after the results.", "structure": {"cell": {"a": 8.435}, "sites": [["Ba", "8c", 0.25, 0.25, 0.25], ["Ca", "2a", 0, 0, 0], ["Sn", "6b", 0, 0.5, 0.5], ["O", "12d", 0.25, 0, 0.5], ["O", "12e", 0.2654, 0, 0]], "relaxed_in": "r²SCAN", "starting_structure": "a calculated one from the Alexandria database"}, "values": {"log_moment_slope_with_log_volume": 0.23, "hydrostatic_bulk_modulus_GPa": 123}, "ground_state": {"method": "r²SCAN", "program": "dft", "energy_above_hull_meV_per_atom": 83, "magnetic_order": "ferromagnetic"}, "notes_on_the_results": {"notes": ["With 2% less and more volume (steps of 0.02 in ln V), and the shape and atoms relaxed, in the same magnetic order, the pressure changes by +2.57 and −2.34 GPa, which is a bulk modulus of 123 GPa.", "The integral of the spin density's size, which is 0.12 μB per atom, changes by −0.46% when squeezed and by +0.47% when stretched, so d ln m/d ln V is 0.23. The net moment doesn't change.", "The remaining notes are on the crystal's structure and ground state.", "The ground state's Fermi level lies about 0.3 eV below a gap of about 3.5 eV, with 2 holes between them for every 20 atoms. The crystal's carriers and moments are those of holes in its anions' p bands. A functional without exact exchange spreads such holes too far, and so can a hybrid on the same symmetric structure. A real crystal would probably trap them, on single anions or in bonds between two, and not be a magnetic metal."]}, "run_times": {"this_property": ["r²SCAN relaxation in a fixed cell, 3 runs (20 atoms, 7×7×7 k-mesh, spin-polarised): from 12 s (1 step) to 31 s (3 steps) on 16 vCPUs, summing to 55 s."]}}